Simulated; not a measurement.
{"formula": "NbN", "space_group": "Fm-3m", "property": "the elastic constants, and the bulk, shear and Young's moduli", "method": {"name": "small strains, starting from the crystal as relaxed in revPBE", "program": "our DFT code", "run_in": "revPBE", "as_run": ["Our DFT code strained the relaxed crystal, in revPBE."], "in_general": "The cell is strained slightly along each independent direction, its atoms are relaxed, and the elastic constants are read from the stresses, in the ground state's own method and magnetic order. The moduli are Hill's means for a dense polycrystal at 0 K. They say how a perfect crystal gives at first, and nothing of when it yields or breaks. Our DFT code, VASP or ABINIT gives the forces and stresses, and our own scripts fit the constants to them. Outside our DFT code they also relax the atoms, and they correct VASP's stress for its cutoff."}, "notes": ["Our DFT code strained the relaxed crystal, in revPBE."], "caution": "Some of these results are doubtful; see the notes after them.", "structure": {"cell": {"a": 4.436}, "sites": [["Nb", "4a", 0, 0, 0], ["N", "4b", 0.5, 0.5, 0.5]], "relaxed_in": "revPBE", "starting_structure": "a measured one from the Crystallography Open Database"}, "values": {"bulk_modulus_in_GPa": 299, "shear_modulus_in_GPa": 124, "Young's_modulus_in_GPa": 326}, "notes_on_the_results": {"notes": ["Elastic constants in GPa (atoms relaxed under strains of about 2%): C₁₁ = 643, C₁₂ = 127, C₄₄ = 72.0.", "A polycrystal, by Hill's mean: bulk modulus 299 GPa, shear modulus 124 GPa, Young's modulus 326 GPa, Poisson's ratio 0.32. The crystal is so anisotropic that the mean is only a rough guide, since Reuss's and Voigt's bounds put the shear modulus between 101 and 146 GPa."]}, "run_times": {"this_calculation": ["Our DFT code, revPBE relaxation in a fixed cell for the elastic constants, 2 runs (2 atoms, 26×26×26 k-mesh, 1 step): 5 to 6 s each on 16 vCPUs (Intel Xeon)."]}}